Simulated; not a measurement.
{"material": "amorphous Al₀.₇Ti₀.₃O₁.₆₅ on monolayer WS₂", "family": "amorphous insulators on monolayer channels", "design": {"channel": "WS2", "host": "Al", "guest": "Ti", "share": 0.3, "nitrogen": 0}, "what": "one periodic stack of amorphous Al₀.₇Ti₀.₃O₁.₆₅ and monolayer WS₂, with two interfaces", "formula": "Al34Ti15W12H8O85S24", "method": "A stack is periodic, with one perfect trigonal prismatic sheet of 12 formula units between the two faces of a film of the insulator. The film was melted and quenched alone by the learned potential PET-MAD, with every mass set to 25 u, and four hydrogens on each face, which extra anions balance (two H₂O in an oxide). Restraints kept it within 21 Å, the anions apart, and each hydrogen on an anion near its face. That potential, with D3's dispersion, laid the sheet on the film and set the stack's height. Then r²SCAN+rVV10 relaxed its atoms for up to about eight steps at Γ, and r²SCAN at one other k-point lined up the sheet and the film's middle by the potentials at their atoms. The insulator's edges are medians over 6 cells of the glass alone, which PET-MAD quenched and r²SCAN relaxed. They are from PBE0 with 1/ε∞ of exact exchange, in one snapshot of PET-MAD's zero-point and 300 K vibrations. The sheet is cut from the 2H crystal, as r²SCAN+rVV10 relaxes that. Its edges are the free sheet's in HSE06, each moved as spin–orbit coupling moves r²SCAN's. The code is our DFT code, but for the crystal, the spin–orbit shifts and the glass's ε∞, which are VASP's.", "check_against_measurements": {"summary": "This method failed its check, against 20 barriers for holes by photoemission on MoS₂ and WS₂ of one or more layers. A change of insulator was 1.31 eV off (root mean square), where 0.5 was allowed and predicting no change gives 1.28. The values were 1.0 eV off, and the worst, one each of TiO₂ and ZnO, 2.5 eV. Three changes of channel on silica were 0.95 eV off, against 0.57. Six conduction edges by internal photoemission were from 0.4 eV too low to 1.4 eV too high. These figures are from before hydrogen was tethered to the anions in the melt. The channel's gap, which the barrier for electrons subtracts, is unchecked, as are the density, the permittivity and the bonds.", "properties": {}}, "caveats": ["The barriers rest on the dipoles of the film's faces, which the potential and the assumed amount of hydrogen set, and the standard errors leave that out. The potential feels no long-range field, and nothing keeps a film unpolarised. So a stack's barriers are for the film's middle, between faces whose own can differ by 2 eV. An insulator that is grown on a sheet may meet it quite differently, and its screening of the sheet's gap isn't included.", "A stack has a gap if r²SCAN gives it over 0.3 eV at its one k-point. The others are averaged in, and the mean is unsound if they are the majority.", "By our own rule, a cell is partly crystallised if its cations' strongest Bragg peak is over half a perfect crystal's. Glassy ones have 0.15 to 0.4 of it, and some lie between.", "The hybrid's gaps of these glasses can miss those of real films by about 2 eV either way. Silica's is 9.9 eV against a measured 8.9 (Afanas'ev and Stesmans, 2000).", "The quick quench leaves defects in some films, such as molecules of water, or silicon with under four anions."], "against_photoemission": "This very pair wasn't compared. In the check's Al₂O₃ on monolayer WS₂, the barrier for holes is 0.32 eV above one group's measured value. This design may miss by another amount.", "this_stack": {"electron_barrier_ev": 0.865, "hole_barrier_ev": 3.118, "r2scan_gap_at_one_k_point_ev": 1.957}, "mean_of_all_stacks": {"electron_barrier_ev": 0.918, "hole_barrier_ev": 3.051, "percent_with_a_gap": 100.0}, "partly_crystallised": false, "strongest_bragg_peak_of_the_cations": 0.192, "closest_pair_across_without_hydrogen": {"atoms": "S–O", "angstrom": 2.94}, "hydrogens_on_no_anion": 0, "oxygens_with_two_or_more_hydrogens": 0, "quench_ps": 14.4, "structure_from_learned_potential": {"lattice_angstrom": [[10.97, 0.0, 0.0], [-5.485, 9.5, 0.0], [0.0, 0.0, 25.132]], "sites_fractional": [["W", 0.1517, 0.6528, 0.055], ["S", 0.8189, 0.3213, 0.9921], ["S", 0.8181, 0.3185, 0.1169], ["W", 0.3183, 0.9861, 0.0549], ["S", 0.9839, 0.6517, 0.9939], ["S", 0.9857, 0.6534, 0.118], ["W", 0.1519, 0.1529, 0.0551], ["S", 0.8193, 0.8182, 0.9923], ["S", 0.8172, 0.8202, 0.1166], ["W", 0.3177, 0.4854, 0.0542], ["S", 0.9867, 0.1536, 0.9922], ["S", 0.984, 0.1528, 0.1167], ["W", 0.4849, 0.8194, 0.0534], ["S", 0.1516, 0.487, 0.9921], ["S", 0.1521, 0.4864, 0.1166], ["W", 0.4851, 0.3196, 0.0554], ["S", 0.1519, 0.9863, 0.9932], ["S", 0.1524, 0.9867, 0.1175], ["W", 0.6518, 0.6527, 0.0547], ["S", 0.3192, 0.319, 0.9926], ["S", 0.3186, 0.3207, 0.117], ["W", 0.8192, 0.9865, 0.0536], ["S", 0.4853, 0.6518, 0.9918], ["S", 0.4839, 0.6529, 0.1153], ["W", 0.6527, 0.154, 0.0537], ["S", 0.317, 0.8196, 0.9923], ["S", 0.3201, 0.8198, 0.1166], ["W", 0.8184, 0.4858, 0.0558], ["S", 0.4846, 0.1535, 0.9926], ["S", 0.4864, 0.1527, 0.1168], ["W", 0.9853, 0.8198, 0.0555], ["S", 0.6527, 0.4858, 0.9941], ["S", 0.6513, 0.487, 0.1177], ["W", 0.985, 0.3197, 0.0544], ["S", 0.652, 0.9868, 0.9912], ["S", 0.6519, 0.9869, 0.1142], ["O", 0.6402, 0.1823, 0.8575], ["O", 0.1177, 0.5215, 0.6269], ["Al", 0.3079, 0.857, 0.6458], ["Al", 0.3728, 0.3169, 0.77], ["O", 0.7105, 0.3743, 0.7892], ["O", 0.9025, 0.9651, 0.478], ["O", 0.4495, 0.5682, 0.3232], ["O", 0.0328, 0.0034, 0.5824], ["O", 0.0057, 0.2592, 0.5558], ["Al", 0.8975, 0.5742, 0.2745], ["O", 0.6287, 0.4784, 0.8812], ["O", 0.6731, 0.598, 0.5866], ["O", 0.8545, 0.2988, 0.3593], ["O", 0.8451, 0.6617, 0.8133], ["Ti", 0.157, 0.4244, 0.5793], ["O", 0.0649, 0.806, 0.8881], ["O", 0.4107, 0.2571, 0.5872], ["Al", 0.4154, 0.9464, 0.522], ["O", 0.1889, 0.2435, 0.7834], ["O", 0.0759, 0.9018, 0.7625], ["O", 0.3784, 0.0995, 0.3404], ["O", 0.4138, 0.7169, 0.7811], ["O", 0.9138, 0.4457, 0.707], ["O", 0.8415, 0.7045, 0.2958], ["O", 0.1754, 0.4638, 0.8405], ["Al", 0.555, 0.1532, 0.3589], ["O", 0.3484, 0.054, 0.5094], ["O", 0.4139, 0.3228, 0.4632], ["O", 0.1557, 0.2893, 0.6425], ["Al", 0.5773, 0.8766, 0.3772], ["O", 0.5243, 0.4904, 0.7761], ["Al", 0.2404, 0.3023, 0.4359], ["Al", 0.9914, 0.6589, 0.8485], ["O", 0.0735, 0.6385, 0.2591], ["O", 0.9386, 0.7728, 0.4204], ["O", 0.9581, 0.9538, 0.3498], ["O", 0.9372, 0.7194, 0.6393], ["O", 0.4721, 0.7233, 0.4145], ["Ti", 0.991, 0.0603, 0.2858], ["O", 0.303, 0.478, 0.2214], ["O", 0.3863, 0.973, 0.7698], ["Al", 0.6716, 0.5061, 0.8155], ["O", 0.2269, 0.9606, 0.6514], ["Ti", 0.6116, 0.3998, 0.4612], ["O", 0.7074, 0.3704, 0.627], ["Al", 0.8078, 0.3285, 0.8419], ["Al", 0.5989, 0.5966, 0.7173], ["Al", 0.8764, 0.8119, 0.7762], ["O", 0.143, 0.7034, 0.8052], ["O", 0.174, 0.1934, 0.4981], ["O", 0.1345, 0.4825, 0.3487], ["Al", 0.1761, 0.7012, 0.5307], ["O", 0.9361, 0.5804, 0.3482], ["Ti", 0.3219, 0.2188, 0.3116], ["O", 0.4209, 0.2272, 0.8147], ["Al", 0.3308, 0.909, 0.338], ["Ti", 0.9892, 0.092, 0.5329], ["Al", 0.8066, 0.2517, 0.2826], ["Ti", 0.3491, 0.345, 0.6406], ["O", 0.5589, 0.0773, 0.5812], ["O", 0.7061, 0.5212, 0.6984], ["O", 0.7505, 0.1241, 0.225], ["Al", 0.0718, 0.0691, 0.7564], ["Ti", 0.5336, 0.6351, 0.5878], ["O", 0.9696, 0.1945, 0.7352], ["Ti", 0.3359, 0.5802, 0.3681], ["Al", 0.9851, 0.1613, 0.667], ["O", 0.0343, 0.2028, 0.4097], ["O", 0.4762, 0.5363, 0.664], ["O", 0.1461, 0.8239, 0.3417], ["Al", 0.8198, 0.425, 0.3831], ["Ti", 0.0493, 0.9085, 0.6389], ["O", 0.5721, 0.9697, 0.4892], ["O", 0.1986, 0.7401, 0.7008], ["Ti", 0.731, 0.3647, 0.7058], ["Al", 0.4455, 0.5052, 0.2586], ["O", 0.3925, 0.922, 0.2671], ["Al", 0.0162, 0.3044, 0.359], ["O", 0.6876, 0.585, 0.4771], ["O", 0.7321, 0.7584, 0.7364], ["O", 0.5242, 0.71, 0.5173], ["O", 0.1597, 0.4879, 0.7442], ["O", 0.482, 0.9209, 0.6673], ["Al", 0.3624, 0.6491, 0.4771], ["O", 0.5497, 0.8395, 0.2084], ["Al", 0.0948, 0.551, 0.6925], ["O", 0.6057, 0.176, 0.7249], ["Al", 0.9174, 0.015, 0.4108], ["Ti", 0.5369, 0.1654, 0.8006], ["O", 0.3098, 0.729, 0.3399], ["Ti", 0.8819, 0.6554, 0.4748], ["O", 0.6415, 0.8616, 0.3112], ["Al", 0.8302, 0.0842, 0.7829], ["O", 0.9606, 0.211, 0.2961], ["O", 0.3088, 0.783, 0.4812], ["Ti", 0.6579, 0.9919, 0.6116], ["O", 0.2731, 0.2919, 0.366], ["O", 0.635, 0.1319, 0.3032], ["Ti", 0.5866, 0.9567, 0.2575], ["Al", 0.9707, 0.7824, 0.3524], ["O", 0.906, 0.2476, 0.8199], ["O", 0.167, 0.1146, 0.2683], ["Al", 0.7742, 0.5648, 0.6306], ["O", 0.4494, 0.3509, 0.2701], ["Ti", 0.6769, 0.895, 0.4904], ["O", 0.801, 0.3993, 0.2624], ["O", 0.3667, 0.2745, 0.7026], ["O", 0.839, 0.4828, 0.4484], ["O", 0.4904, 0.9749, 0.379], ["O", 0.286, 0.4843, 0.4377], ["Al", 0.5757, 0.2472, 0.5819], ["Al", 0.0796, 0.3304, 0.7848], ["Al", 0.3358, 0.1994, 0.5184], ["O", 0.8633, 0.9349, 0.2428], ["O", 0.3004, 0.8199, 0.5782], ["O", 0.607, 0.6516, 0.2326], ["Al", 0.5299, 0.9837, 0.7304], ["O", 0.7716, 0.9956, 0.5515], ["O", 0.6002, 0.8032, 0.6186], ["O", 0.9147, 0.9847, 0.7971], ["O", 0.6234, 0.3162, 0.5181], ["Al", 0.1242, 0.6399, 0.3251], ["Al", 0.2048, 0.8469, 0.7587], ["O", 0.2003, 0.5523, 0.5245], ["O", 0.8102, 0.1051, 0.6488], ["O", 0.6303, 0.3204, 0.39], ["O", 0.6536, 0.9917, 0.7743], ["Al", 0.2399, 0.6138, 0.7966], ["O", 0.3478, 0.4666, 0.5787], ["O", 0.0128, 0.6882, 0.5259], ["O", 0.019, 0.0243, 0.6878], ["O", 0.9304, 0.4871, 0.8675], ["Al", 0.7364, 0.781, 0.2758], ["O", 0.7341, 0.9523, 0.4132], ["H", 0.8082, 0.1107, 0.1994], ["H", 0.3232, 0.8431, 0.2464], ["H", 0.2548, 0.53, 0.2262], ["H", 0.5756, 0.7119, 0.2125], ["H", 0.4922, 0.789, 0.8006], ["H", 0.5448, 0.3945, 0.8917], ["H", 0.0098, 0.8274, 0.9119], ["H", 0.1119, 0.4591, 0.8685]]}, "structure_after_r2scan": {"lattice_angstrom": [[10.97, 0.0, 0.0], [-5.485, 9.5, 0.0], [0.0, 0.0, 25.132]], "sites_fractional": [["W", 0.2168, 0.6648, 0.0473], ["S", 0.883, 0.3312, 0.9856], ["S", 0.8844, 0.3305, 0.1108], ["W", 0.3837, 0.9981, 0.048], ["S", 0.0493, 0.6642, 0.9861], ["S", 0.0518, 0.665, 0.1109], ["W", 0.2174, 0.1648, 0.0487], ["S", 0.8831, 0.8309, 0.9862], ["S", 0.8833, 0.831, 0.1108], ["W", 0.3837, 0.4977, 0.0474], ["S", 0.051, 0.164, 0.9856], ["S", 0.05, 0.1649, 0.1109], ["W", 0.5501, 0.831, 0.0474], ["S", 0.2164, 0.4974, 0.9847], ["S", 0.2168, 0.4983, 0.1094], ["W", 0.5513, 0.3318, 0.0486], ["S", 0.2172, 0.9987, 0.9861], ["S", 0.2176, 0.9979, 0.1111], ["W", 0.7168, 0.6637, 0.0482], ["S", 0.3841, 0.3303, 0.9859], ["S", 0.3844, 0.3329, 0.1109], ["W", 0.884, 0.9982, 0.0481], ["S", 0.551, 0.6642, 0.985], ["S", 0.5491, 0.664, 0.1095], ["W", 0.7172, 0.1644, 0.0481], ["S", 0.3838, 0.832, 0.9849], ["S", 0.3831, 0.8306, 0.1096], ["W", 0.8842, 0.4978, 0.0488], ["S", 0.5508, 0.1653, 0.9859], ["S", 0.5504, 0.164, 0.1108], ["W", 0.0507, 0.8314, 0.0485], ["S", 0.7194, 0.4981, 0.9865], ["S", 0.7176, 0.4982, 0.1114], ["W", 0.05, 0.3308, 0.0476], ["S", 0.7177, 0.9984, 0.9852], ["S", 0.7168, 0.9966, 0.1099], ["O", 0.6289, 0.1818, 0.8542], ["O", 0.1042, 0.5227, 0.6274], ["Al", 0.2964, 0.8593, 0.649], ["Al", 0.3578, 0.3095, 0.7706], ["O", 0.7007, 0.3794, 0.7885], ["O", 0.8848, 0.9653, 0.4804], ["O", 0.4376, 0.5682, 0.3264], ["O", 0.0179, 0.0021, 0.5841], ["O", 0.9852, 0.2577, 0.5577], ["Al", 0.8794, 0.5713, 0.2782], ["O", 0.5931, 0.4729, 0.8811], ["O", 0.6599, 0.6013, 0.588], ["O", 0.8379, 0.2937, 0.363], ["O", 0.8206, 0.6605, 0.814], ["Ti", 0.1394, 0.4221, 0.5799], ["O", 0.0554, 0.819, 0.8804], ["O", 0.3953, 0.257, 0.5886], ["Al", 0.3962, 0.9433, 0.525], ["O", 0.1739, 0.2373, 0.7857], ["O", 0.0489, 0.8955, 0.7622], ["O", 0.3614, 0.0957, 0.3429], ["O", 0.4061, 0.7317, 0.776], ["O", 0.8991, 0.4421, 0.7067], ["O", 0.8229, 0.7012, 0.2998], ["O", 0.1895, 0.4719, 0.8375], ["Al", 0.5379, 0.1489, 0.3611], ["O", 0.3259, 0.0482, 0.5134], ["O", 0.3957, 0.3169, 0.4648], ["O", 0.1387, 0.2891, 0.6427], ["Al", 0.5609, 0.8744, 0.3781], ["O", 0.5043, 0.4867, 0.7761], ["Al", 0.2229, 0.2996, 0.4379], ["Al", 0.9697, 0.6596, 0.8488], ["O", 0.0557, 0.6386, 0.263], ["O", 0.914, 0.7656, 0.4236], ["O", 0.9418, 0.952, 0.353], ["O", 0.9242, 0.7189, 0.6415], ["O", 0.4555, 0.722, 0.4164], ["Ti", 0.9753, 0.0568, 0.288], ["O", 0.2813, 0.4633, 0.2278], ["O", 0.3616, 0.9564, 0.772], ["Al", 0.6507, 0.5001, 0.8171], ["O", 0.2119, 0.9595, 0.6544], ["Ti", 0.593, 0.3918, 0.4634], ["O", 0.6937, 0.3737, 0.6268], ["Al", 0.7934, 0.3305, 0.842], ["Al", 0.5808, 0.5918, 0.7174], ["Al", 0.8487, 0.8094, 0.7773], ["O", 0.1216, 0.6957, 0.8052], ["O", 0.1569, 0.1934, 0.5011], ["O", 0.1179, 0.4797, 0.3518], ["Al", 0.1591, 0.6976, 0.5339], ["O", 0.9193, 0.5772, 0.3519], ["Ti", 0.3053, 0.2148, 0.3138], ["O", 0.4134, 0.2167, 0.8094], ["Al", 0.3132, 0.9058, 0.3405], ["Ti", 0.9701, 0.09, 0.5356], ["Al", 0.7894, 0.2462, 0.2847], ["Ti", 0.3319, 0.3448, 0.6408], ["O", 0.5375, 0.0715, 0.586], ["O", 0.6928, 0.5261, 0.6984], ["O", 0.7328, 0.1223, 0.2271], ["Al", 0.0499, 0.0662, 0.7578], ["Ti", 0.5176, 0.6342, 0.5889], ["O", 0.9573, 0.1943, 0.737], ["Ti", 0.3196, 0.5775, 0.37], ["Al", 0.9698, 0.1619, 0.6684], ["O", 0.0182, 0.2011, 0.4126], ["O", 0.4578, 0.536, 0.6645], ["O", 0.129, 0.8206, 0.3468], ["Al", 0.8033, 0.4202, 0.3858], ["Ti", 0.0346, 0.9079, 0.6413], ["O", 0.5551, 0.9726, 0.4923], ["O", 0.1842, 0.7374, 0.7034], ["Ti", 0.7137, 0.3653, 0.7074], ["Al", 0.4304, 0.5011, 0.2622], ["O", 0.3724, 0.9178, 0.2693], ["Al", 0.9995, 0.3011, 0.3611], ["O", 0.6672, 0.5754, 0.4804], ["O", 0.6996, 0.7575, 0.7395], ["O", 0.5075, 0.7122, 0.5194], ["O", 0.1445, 0.4861, 0.7447], ["O", 0.4646, 0.9096, 0.6745], ["Al", 0.3459, 0.6484, 0.4784], ["O", 0.537, 0.8407, 0.2079], ["Al", 0.0777, 0.5488, 0.6929], ["O", 0.5843, 0.1848, 0.721], ["Al", 0.8997, 0.0139, 0.413], ["Ti", 0.5257, 0.1497, 0.7946], ["O", 0.2936, 0.7259, 0.3421], ["Ti", 0.862, 0.6478, 0.4777], ["O", 0.6238, 0.8592, 0.3124], ["Al", 0.8127, 0.0899, 0.7845], ["O", 0.9435, 0.207, 0.2986], ["O", 0.2918, 0.7815, 0.4841], ["Ti", 0.6386, 0.9887, 0.6162], ["O", 0.2549, 0.288, 0.368], ["O", 0.6192, 0.1264, 0.3064], ["Ti", 0.5669, 0.954, 0.2575], ["Al", 0.9527, 0.7794, 0.3559], ["O", 0.8991, 0.2556, 0.8207], ["O", 0.1517, 0.1101, 0.2706], ["Al", 0.7608, 0.5652, 0.631], ["O", 0.4381, 0.3491, 0.2749], ["Ti", 0.6597, 0.8978, 0.4927], ["O", 0.7849, 0.3959, 0.267], ["O", 0.3464, 0.2741, 0.7023], ["O", 0.8227, 0.4775, 0.4514], ["O", 0.4721, 0.971, 0.382], ["O", 0.2714, 0.4823, 0.44], ["Al", 0.5591, 0.2442, 0.5847], ["Al", 0.0707, 0.33, 0.7862], ["Al", 0.3177, 0.1965, 0.5204], ["O", 0.848, 0.9304, 0.2455], ["O", 0.2849, 0.8166, 0.5815], ["O", 0.5904, 0.6469, 0.235], ["Al", 0.4807, 0.9064, 0.7431], ["O", 0.753, 0.9931, 0.5548], ["O", 0.5834, 0.8, 0.6215], ["O", 0.8906, 0.9832, 0.7975], ["O", 0.6035, 0.3045, 0.5196], ["Al", 0.1071, 0.6372, 0.3285], ["Al", 0.1781, 0.8428, 0.7604], ["O", 0.1833, 0.5494, 0.5252], ["O", 0.7948, 0.1035, 0.6509], ["O", 0.6138, 0.316, 0.3925], ["O", 0.6346, 0.0071, 0.778], ["Al", 0.2244, 0.6148, 0.795], ["O", 0.3315, 0.4654, 0.5786], ["O", 0.9948, 0.6827, 0.5289], ["O", 0.0026, 0.0248, 0.6887], ["O", 0.9007, 0.4899, 0.8699], ["Al", 0.7185, 0.7783, 0.2784], ["O", 0.7162, 0.9513, 0.4155], ["H", 0.7882, 0.1092, 0.2004], ["H", 0.3, 0.8412, 0.2485], ["H", 0.2419, 0.5234, 0.2243], ["H", 0.5617, 0.7047, 0.2129], ["H", 0.4819, 0.7299, 0.7954], ["H", 0.519, 0.382, 0.8921], ["H", 0.0099, 0.8549, 0.9028], ["H", 0.1875, 0.4637, 0.8758]]}, "definitions": "The barrier for holes is the channel's valence edge less the insulator's, and that for electrons is the insulator's conduction edge less the channel's. By our own rule, the glass's valence edge passes over one filled level for every 20 anions, which in oxides usually puts it 0.2 to 0.7 eV under the highest, and with nitrogen can put it further. Its conduction edge passes over up to as many empty levels that are spread over fewer than ten atoms.", "run_times": ["r²SCAN and HSE06 on the channel in our DFT code, 2 runs (3 to 12 atoms): 22 to 28 s each on 16 vCPUs (AMD EPYC, Intel Xeon).", "melt, quench and vibrations of the glass with PET-MAD, 6 runs (114 atoms): 2,612 to 3,048 s each on 4 vCPUs (AMD EPYC).", "r²SCAN relaxation of the glass in our DFT code, 6 runs (114 atoms): 104 to 600 s each on 16 vCPUs (AMD EPYC, Intel Xeon).", "levels of the glass in our DFT code, once with HSE06 and twice with dielectric-dependent PBE0, 6 runs (114 atoms): 201 to 953 s each on 16 vCPUs (AMD EPYC).", "melt and quench of the film with PET-MAD, 16 runs (142 atoms): 2,264 to 2,552 s each on 4 vCPUs (AMD EPYC).", "relaxation of the sheet on the film with PET-MAD and D3, 16 runs (178 atoms): 269 to 775 s each on 4 vCPUs (AMD EPYC, Intel Xeon).", "r²SCAN+rVV10 relaxation of the stack in our DFT code, 16 runs (178 atoms): 60 to 148 s each on 16 vCPUs (AMD EPYC, Intel Xeon)."]}